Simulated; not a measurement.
{"conductor": "Al (fcc)", "boundary": "Σ5 (310)[001] symmetric tilt boundary", "disorientation_deg": 36.9, "guest": "H", "series": ["The resistance that guests add to the Σ5 (310)[001] symmetric tilt boundary of Al (fcc)", "The resistance that H adds to conductors' grain boundaries"], "method": "Landauer transmission at zero bias between two semi-infinite perfect crystals, from plane-wave PAW DFT in our DFT code, in r²SCAN, PBEsol and LAK (the meta-GGA of Lebeda, Aschebrock and Kümmel), all on one structure. The junction's potential comes from a slab of 81 atoms, with about 15 Å or more of each crystal, k-points that span 38 Å or more, a Gaussian smearing of 0.1 eV and no search for lower electronic states. Each crystal's potential comes from a bulk run of its own. The plane waves fade out smoothly around 510 eV in r²SCAN, 480 eV in PBEsol and 570 eV in LAK. The conductance per area, G, is averaged over the electrons' energies at 300 K, with the atoms at rest, and is summed over 1,177 inequivalent k-points in r²SCAN, which the program refined. With G₁ and G₂ the perfect crystals' ballistic conductances, the specific resistance is 1/G − (1/G₁ + 1/G₂)/2, a formula that takes the arriving electrons' directions to be randomised. 1 fΩ m² is 10⁻¹⁵ Ω m². Those sizes and methods are of the cell with 3.96 guests per nm². The clean boundary has the same cutoffs, in its own repeat.", "structure_found_by": "The clean boundary is flat, ordered and at 0 K. 11,416 trials on interatomic potentials, ranked by the learned potential PET-MAD, proposed its forms. r²SCAN relaxed the best in a periodic bicrystal, whose boundaries are about 14 Å apart, and this is the lowest that ended soundly, or the simplest that ties with it. It was then set between two perfect crystals at r²SCAN's lattice, which were held at the offset of that bicrystal's grains, and r²SCAN relaxed the 21 Å between them again, in a slab with about 7 Å or more of each. At 0.99 guests per nm², a learned potential proposed the guest's sites, r²SCAN relaxed 7 of them, and the lowest sound one was taken. Each denser cell starts from that site in a smaller repeat, with no new search, so it needn't be the lowest form at its coverage, and whether it would form wasn't calculated. Every cell was relaxed as a bicrystal with guests at one of its two boundaries, whose grains could part and slide, and then between perfect crystals as the clean one was. The guests are an ordered array, and not a random one. The dilute guest had no moment over 0.1 μB, so no cell has spin.", "tests": "On 15 ordered grain boundaries in 11 conductors, 25 Å of each crystal in the slab changed the resistance by at most 0.5%. Relaxing a region about 10 Å thicker around each of those boundaries changed its resistance by at most 2%. As a second code, SIESTA with TBtrans repeated 200 of our smaller ordered boundaries in PBEsol, on the same structures and by the same formula. Of those, 95 had a guest, and 183 were drawn at random. It gave no result on 2 more. Our DFT code's whole resistance differed from SIESTA's by a median 1.3%, and by at most 20%. In seven null tests, in which the guest was the host's own atom in a shaken supercell, the resistance came within 1.5% of the clean boundary's, and our margin for a real change is twice that. Without the refined run, what the guests add in the main method moved by a median 0.2% of the clean boundary's resistance, and by at most 3%, in 51 cells of 19 cases. A null test at copper's coherent twin was then 3.6% off, so without that run the margin is 7% at a boundary that reflects under a tenth.", "lab_check": "We found no usable measurement of what a known amount of an impurity adds to a boundary's resistance. On elemental metals' clean boundaries this method missed its lab check, as in earlier studies, since real polycrystals resisted up to several times as much.", "the_dilute_site": {"about": "In r²SCAN, PBEsol and RPBE, on r²SCAN's structures, scaled to each method's lattice, at a fixed length and at 0 K. A negative energy favours the boundary over the guest's lowest site in the bulk. In 20 tests, twice the area moved such an energy by about 0.04 eV on average (3 to 6% of the mean size), and by 0.2 eV at most. The lab check above isn't of these energies.", "sort": "an added atom", "distance_from_the_boundary's_plane_A": 0.01, "segregation_energy_eV": {"r²SCAN": -0.37, "PBEsol": -0.27, "RPBE": -0.28}}, "by_coverage": [{"guests_per_nm2": 0.99, "guests'_spacing_along_their_rows_and_between_those_A": [10.2, 9.9], "doubts": ["Some of these results are doubtful; see the notes after them."], "results": {"r²SCAN": {"specific_resistance_fOhm_m2": 0.354, "conductance_per_fOhm_m2": 0.9516, "perfect_crystal's_ballistic_conductance_per_fOhm_m2": 1.44, "percent_of_channels_reflected": 33.7, "program's_estimate_of_the_k_sum's_error_in_the_conductance_percent": 0.7}, "PBEsol": {"specific_resistance_fOhm_m2": 0.325, "conductance_per_fOhm_m2": 1.016, "perfect_crystal's_ballistic_conductance_per_fOhm_m2": 1.52, "percent_of_channels_reflected": 33.0, "program's_estimate_of_the_k_sum's_error_in_the_conductance_percent": 0.6}, "LAK": {"specific_resistance_fOhm_m2": 0.359, "conductance_per_fOhm_m2": 0.9352, "perfect_crystal's_ballistic_conductance_per_fOhm_m2": 1.41, "percent_of_channels_reflected": 33.6, "program's_estimate_of_the_k_sum's_error_in_the_conductance_percent": 0.8}}, "clean_boundary's_specific_resistance_fOhm_m2": {"r²SCAN": 0.345, "PBEsol": 0.318, "LAK": 0.35}, "added_resistance_fOhm_m2": {"r²SCAN": 0.009, "PBEsol": 0.007, "LAK": 0.009}, "added_as_percent_of_the_clean": {"r²SCAN": 3, "PBEsol": 2, "LAK": 3}, "agreement": "The change is within our margin of 3% in every method.", "in_r²SCAN": {"guest's_neighbours_within_1.25_times_its_shortest_bonds_A": {"Al": [1.79, 1.85, 1.85]}, "widening_over_the_clean_boundary_A": 0.02, "grains'_slide_from_the_start_A": 0.0, "largest_change_in_a_distance_under_3.5_A_from_the_start_A": 0.06, "guest's_Bader_charge_e": "left out, as the program doubted its basins"}, "notes_on_the_results": {"doubts": ["In r²SCAN and PBEsol and LAK this cell or the clean one lacks the second, refined self-consistent run, so their difference is less sure."]}}, {"guests_per_nm2": 3.96, "guests'_spacing_along_their_rows_and_between_those_A": [4.0, 6.3], "doubts": ["Some of these results are doubtful; see the notes after them."], "results": {"r²SCAN": {"specific_resistance_fOhm_m2": 0.42, "conductance_per_fOhm_m2": 0.8965, "perfect_crystal's_ballistic_conductance_per_fOhm_m2": 1.44, "percent_of_channels_reflected": 37.7, "program's_estimate_of_the_k_sum's_error_in_the_conductance_percent": 0.6}, "PBEsol": {"specific_resistance_fOhm_m2": 0.378, "conductance_per_fOhm_m2": 0.9635, "perfect_crystal's_ballistic_conductance_per_fOhm_m2": 1.52, "percent_of_channels_reflected": 36.4, "program's_estimate_of_the_k_sum's_error_in_the_conductance_percent": 0.7}, "LAK": {"specific_resistance_fOhm_m2": 0.429, "conductance_per_fOhm_m2": 0.8788, "perfect_crystal's_ballistic_conductance_per_fOhm_m2": 1.41, "percent_of_channels_reflected": 37.7, "program's_estimate_of_the_k_sum's_error_in_the_conductance_percent": 0.6}}, "clean_boundary's_specific_resistance_fOhm_m2": {"r²SCAN": 0.345, "PBEsol": 0.318, "LAK": 0.35}, "added_resistance_fOhm_m2": {"r²SCAN": 0.075, "PBEsol": 0.06, "LAK": 0.079}, "added_as_percent_of_the_clean": {"r²SCAN": 22, "PBEsol": 19, "LAK": 23}, "agreement": "All 3 methods with a value have it raise the resistance, by 19% to 23%.", "in_r²SCAN": {"guest's_neighbours_within_1.25_times_its_shortest_bonds_A": {"Al": [1.79, 1.84, 1.91]}, "widening_over_the_clean_boundary_A": 0.16, "grains'_slide_from_the_start_A": 0.57, "largest_change_in_a_distance_under_3.5_A_from_the_start_A": 0.43, "guest's_Bader_charge_e": "left out, as the program doubted its basins"}, "notes_on_the_results": {"doubts": ["From its start at the searched site the grains slid by 0.6 Å, and neighbours' distances changed by up to 0.4 Å. So the boundary has changed its form, and the added resistance includes that.", "In r²SCAN and PBEsol and LAK this cell or the clean one lacks the second, refined self-consistent run, so their difference is less sure."]}}], "the_boundary": {"about": "In r²SCAN, for the clean boundary in the periodic bicrystal. A bond joins atoms within 3.41 Å. An atom is disturbed if its neighbours lie, as a root mean square, over a tenth of the shortest bond from their places in either grain.", "lattice_constants_A": [3.995, 3.995, 3.995], "energy_J_m2": 0.631, "excess_volume_A3_per_A2": 0.43, "repeat's_area_A2": 25.2, "the_boundary's_plane_is": "a mirror", "disturbed_atoms_per_nm2": 23.8, "net_bonds_missing_per_nm2": 11.9, "shortest_distances_A": {"bicrystal": {"Al–Al": 2.57}, "bulk": {"Al–Al": 2.82}}}, "structure_at_3.96_guests_per_nm2": {"guest's_place_among_the_atoms_between_counted_from_0": 15, "repeat_in_the_plane_A": [[3.9947, 0.0, 0.0], [0.0, 6.3161, 0.0]], "lower_crystal": {"fills_the_heights_below_A": 3.973, "vectors_A": [[-3.9947, 0.0, 0.0], [0.0, -6.3161, 0.0], [1.9973, -1.8948, 0.6316]], "atoms_A": [["Al", 2.855, 0.915, 6.815]]}, "atoms_between_A": [["Al", 2.84, 2.162, 4.293], ["Al", 0.837, 0.264, 4.92], ["Al", 2.83, 4.681, 5.541], ["Al", 0.823, 2.78, 6.175], ["Al", 2.812, 0.88, 6.799], ["Al", 0.812, 5.29, 7.434], ["Al", 2.798, 3.398, 8.063], ["Al", 0.79, 1.499, 8.683], ["Al", 2.789, 5.907, 9.322], ["Al", 0.777, 4.026, 9.988], ["Al", 2.755, 2.141, 10.549], ["Al", 0.788, 0.212, 11.204], ["Al", 2.756, 4.652, 11.941], ["Al", 0.687, 2.755, 12.473], ["Al", 2.778, 0.811, 13.008], ["H", 1.434, 0.162, 14.194], ["Al", 2.48, 3.225, 14.342], ["Al", 0.327, 5.171, 14.72], ["Al", 2.39, 0.773, 15.636], ["Al", 0.417, 2.676, 16.197], ["Al", 2.366, 4.576, 16.776], ["Al", 0.39, 0.135, 17.432], ["Al", 2.389, 2.059, 18.114], ["Al", 0.373, 3.947, 18.705], ["Al", 2.367, 5.837, 19.334], ["Al", 0.365, 1.421, 19.981], ["Al", 2.349, 3.323, 20.606], ["Al", 0.349, 5.217, 21.228], ["Al", 2.342, 0.801, 21.864], ["Al", 0.335, 2.699, 22.49], ["Al", 2.326, 4.594, 23.118], ["Al", 0.326, 0.179, 23.744], ["Al", 2.315, 2.076, 24.373]], "upper_crystal": {"fills_the_heights_above_A": 24.692, "vectors_A": [[3.9947, 0.0, 0.0], [0.0, 6.3161, 0.0], [-1.9973, 1.8948, 0.6316]], "atoms_A": [["Al", 2.302, 0.826, 21.85]]}}, "run_times": ["r²SCAN relaxation between two leads, in our DFT code (54 atoms): 7 s on one H200.", "r²SCAN relaxation of a bicrystal and its third vector, in our DFT code, 2 runs (176 to 177 atoms): 18 to 57 s each on 32 vCPUs (AMD EPYC).", "r²SCAN relaxation between two leads, in our DFT code, 2 runs (55 to 217 atoms): 19 to 99 s each on 32 vCPUs (AMD EPYC).", "r²SCAN transmission in our DFT code (321 atoms): 397 s on one H100.", "PBEsol transmission in our DFT code (321 atoms): 386 s on one H100.", "LAK transmission in our DFT code, 2 runs (80 to 321 atoms): 41 to 529 s each on one H100.", "r²SCAN transmission in our DFT code, 2 runs (80 to 81 atoms): 249 to 422 s each on 32 vCPUs (AMD EPYC).", "PBEsol transmission in our DFT code, 2 runs (80 to 81 atoms): 176 to 529 s each on 32 vCPUs (AMD EPYC, Intel Xeon).", "r²SCAN relaxation of a bicrystal and its third vector, in our DFT code, 2 runs (44 to 45 atoms): 20 to 125 s each on 16 vCPUs (Intel Xeon).", "LAK transmission in our DFT code (81 atoms): 949 s on 32 vCPUs (Intel Xeon)."]}